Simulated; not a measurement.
{"material": "amorphous SiO₂/largely crystalline HfO₂ with an oxide layer of 75% Ti and 25% Tc", "family": "dipole layers between amorphous silica and largely crystalline hafnia", "design": {"dopant": "Tc", "codopant": "Ti", "share": 75}, "added_cations_1e14_per_cm2": {"Tc": 1.81, "Ti": 5.44}, "method": "Learned potentials made this structure. NEP89 quenched the two films, and PET-MAD relaxed them, and then, with every mass set to 25 u, melted the middle of the stack at 5000 K, held it at 3200 K for 4.5 ps, cooled it to 1400 K in 9 ps and then to 100 K, and relaxed it. r²SCAN at 500 eV (PAW, Γ point, dipole correction) then relaxed it for up to 12 steps, towards 0.12 eV/Å. Atoms tagged 0 stayed where the potentials put them, and those tagged 2 moved as one body. The undoped stacks' and crystalline oxides' values were calculated beforehand in the DFT code, with the same PAW files. A threshold shift is the vacuum step of a blank, which is the same stack with a layer of HfO₂, less this stack's. In trials with Tc alone, no chain of bonds joined the silica to the hafnia in 8 of 11 cells. The shift of such a cell is that of two separate faces with the oxide between them, and not of a bonded gate stack.", "check_against_measurements": "This method missed its check: for six elements, differences between mean shifts were 0.32 V off, where 0.25 was allowed and predicting no change gives 0.44. That supports a large change's direction, and not its size. The other quantities are unchecked. No measured shift was compared for Tc. Measured with Ti alone, in other stacks: about +0.25 V for 1 nm of its oxide (Maeng et al., Applied Physics Letters 96, 082905, 2010).", "limits": "There is no silicon channel, gate metal or fixed charge, and the layer was put at the interface by hand. The potentials have no explicit long-range electrostatics. PET-MAD's energies favour large dipoles more than r²SCAN's do, so it probably exaggerates differences between layers. The slab's free faces can set its gap. The melt's height is fixed by an assumed volume for each oxide, which the added thickness mostly repeats.", "note": "This is one small glass. Its step scatters from glass to glass by 0.6 to 1.2 V, depending on the layer, so only the mean of many is a prediction. A state's shares are as the DFT code divides it among the atoms, and another division would give other shares.", "zero_of_the_shifts": "The blank only adds HfO₂ to HfO₂, which should shift nothing, yet its vacuum step lies 0.26 ± 0.05 V from that of the stack with no layer, for an unknown cause. So the zero of these shifts is unsure by about that much, and those from the blank were mostly more negative than the measured ones.", "threshold_shift_of_all_cells_V": {"mean": -0.349, "standard_error": 0.079, "cells": 114, "mean_from_the_stack_with_no_layer": -0.101}, "r2SCAN": {"vacuum_step_hafnia_less_silica_eV": -2.285, "slab_gap_eV": 0.612, "highest_filled_state_shares": {"Si": 0.04, "O": 0.95, "Hf": 0.0, "Ti": 0.0, "Tc": 0.0}, "lowest_empty_state_shares": {"Si": 0.01, "O": 0.46, "Hf": 0.0, "Ti": 0.03, "Tc": 0.49}, "threshold_shift_V": 0.143, "largest_force_left_eV_per_angstrom": 0.081, "dopants": {"Tc": {"effective_coordination_number": 4.2, "oxygen_bond_angstrom": 1.751, "share_of_its_oxygens_on_Si": 0.33, "share_of_its_oxygens_on_Hf": 0.11}, "Ti": {"effective_coordination_number": 4.05, "oxygen_bond_angstrom": 1.848, "share_of_its_oxygens_on_Si": 0.45, "share_of_its_oxygens_on_Hf": 0.36}}, "Si_O_Si_bridges": 39, "oxygens_on_one_Si": 19, "O_O_bonds": 0}, "structure_from_the_learned_potentials": {"cell_angstrom": [10.5, 10.5, 30.0], "elements": "Si Si O O O Si O Si Si O O Si O O Si O O O O O O Si O O Si Si Si Si O O O Si O O O O Si O Si O O O O O Si O O O Si O O Si O Si O O Si O O O Si O Si O O O O O Si O Si O Hf O Hf O O O O O O O O O Hf Hf Hf Hf O O O O O O O Hf Hf Hf O O O O O Hf Hf O O O O Hf O Hf O O O Hf O Hf Hf O Hf O O Hf O O O O Hf Hf Hf O Hf O O O O O Hf O Hf O O O O O O O Ti Ti Tc O Ti O Tc Ti O O O Ti O O O O O O O O O Ti O", "tags": "110100111011100001001011010000100110001000000011011111000101111100111011111111111121212121222112112221222221222212122122121212212121112121111222111111111111111111111111111", "positions_angstrom": [[0.624, 6.896, 17.575], [5.78, 7.56, 9.823], [6.332, 1.3, 5.279], [2.366, 4.787, 12.4], [5.314, 8.679, 8.486], [4.929, 1.329, 6.132], [3.717, 2.302, 12.475], [8.873, 4.163, 10.493], [6.348, 9.146, 15.986], [9.841, 3.925, 7.006], [0.666, 7.305, 19.158], [4.842, 1.182, 12.825], [1.309, 2.886, 11.354], [1.359, 10.039, 5.525], [8.41, 9.022, 7.473], [3.289, 8.158, 5.706], [5.456, 6.79, 6.502], [2.762, 3.567, 17.024], [3.045, 9.826, 7.718], [9.927, 9.384, 7.044], [4.606, 6.367, 10.074], [8.284, 3.799, 7.468], [0.466, 0.51, 10.489], [5.442, 3.896, 11.043], [10.483, 0.13, 6.171], [0.981, 9.767, 16.943], [7.74, 1.018, 6.053], [6.879, 6.454, 7.197], [4.402, 2.863, 6.213], [0.426, 1.409, 7.041], [9.202, 2.506, 10.927], [3.821, 6.833, 6.485], [3.861, 0.31, 5.442], [1.602, 5.592, 17.532], [7.481, 1.666, 16.284], [8.003, 7.577, 6.868], [0.567, 2.962, 7.432], [3.082, 6.84, 7.963], [0.299, 2.078, 10.403], [7.867, 2.301, 7.04], [8.279, 9.181, 9.065], [9.19, 0.723, 5.3], [6.716, 6.516, 8.816], [3.444, 5.372, 5.858], [4.472, 10.071, 8.492], [1.948, 3.514, 6.858], [5.538, 1.444, 14.262], [4.022, 0.052, 9.985], [2.856, 9.693, 6.088], [7.21, 7.757, 10.859], [7.843, 4.899, 11.44], [3.468, 5.786, 9.136], [5.01, 8.455, 11.066], [5.927, 1.455, 15.828], [8.104, 3.951, 9.059], [0.556, 2.949, 9.05], [3.469, 4.04, 6.808], [1.055, 8.149, 16.643], [7.447, 10.14, 6.835], [4.072, 10.288, 12.665], [3.281, 3.686, 13.186], [2.333, 8.926, 11.298], [1.395, 4.514, 11.099], [10.306, 4.888, 10.822], [3.98, 4.497, 8.313], [5.157, 0.792, 7.666], [2.138, 5.288, 9.917], [8.323, 10.24, 11.332], [3.863, 9.512, 11.242], [7.414, 4.981, 6.772], [8.411, 8.762, 10.59], [9.589, 6.476, 17.269], [0.712, 9.146, 20.356], [8.909, 5.386, 20.483], [5.823, 9.08, 19.258], [5.916, 7.967, 21.083], [2.311, 0.05, 16.528], [4.302, 0.134, 18.846], [5.985, 0.132, 20.722], [7.331, 2.526, 19.366], [4.148, 2.664, 19.126], [9.325, 2.639, 20.956], [2.376, 9.592, 24.713], [9.572, 1.959, 18.213], [2.373, 2.907, 23.187], [2.472, 4.037, 19.111], [5.873, 8.156, 23.193], [8.977, 3.701, 19.142], [4.124, 6.753, 22.707], [5.576, 2.759, 21.131], [9.375, 9.588, 24.717], [7.623, 9.275, 22.9], [2.373, 1.531, 24.66], [4.94, 2.388, 16.644], [2.316, 5.461, 20.64], [4.126, 0.242, 24.284], [3.412, 1.365, 17.522], [7.866, 0.981, 20.565], [2.374, 6.782, 24.662], [0.624, 9.275, 22.897], [0.627, 6.754, 22.706], [0.29, 9.807, 13.293], [0.624, 4.025, 22.894], [5.874, 2.908, 23.187], [7.625, 0.241, 24.286], [2.371, 4.34, 24.714], [7.622, 6.755, 22.706], [7.682, 10.401, 18.687], [4.123, 1.504, 22.703], [7.624, 5.491, 24.286], [0.626, 1.503, 22.701], [9.374, 2.907, 23.187], [9.635, 7.869, 21.112], [5.875, 4.336, 24.716], [7.364, 4.799, 18.239], [4.123, 5.491, 24.288], [7.625, 1.503, 22.702], [7.638, 6.568, 17.337], [0.625, 5.491, 24.285], [9.374, 6.778, 24.66], [0.739, 1.688, 20.365], [4.124, 4.026, 22.899], [6.065, 5.472, 20.716], [9.374, 8.157, 23.191], [1.803, 2.0, 18.664], [4.127, 9.278, 22.896], [9.374, 1.527, 24.656], [2.405, 2.76, 21.045], [2.375, 8.158, 23.19], [4.11, 1.227, 20.621], [0.625, 0.242, 24.283], [2.082, 0.186, 20.719], [4.026, 6.66, 20.525], [7.937, 9.548, 15.982], [5.873, 9.585, 24.721], [2.253, 7.97, 21.123], [9.375, 4.338, 24.714], [4.731, 4.314, 13.584], [5.762, 3.887, 19.459], [0.566, 9.897, 18.5], [0.38, 6.068, 20.745], [5.875, 1.526, 24.654], [7.625, 4.026, 22.897], [5.871, 6.777, 24.662], [10.187, 10.42, 16.126], [0.432, 4.169, 19.559], [0.114, 4.144, 15.786], [2.176, 5.881, 15.028], [0.648, 9.482, 11.54], [7.888, 1.266, 12.098], [6.237, 4.429, 12.399], [7.221, 3.192, 13.112], [7.481, 6.63, 20.755], [4.222, 7.975, 19.144], [1.763, 4.45, 15.794], [8.634, 0.65, 17.289], [2.417, 3.271, 14.512], [5.934, 8.535, 14.549], [8.624, 8.289, 13.669], [7.104, 7.326, 13.897], [6.119, 1.199, 11.803], [7.488, 7.552, 19.18], [7.373, 6.356, 15.366], [9.768, 0.143, 20.68], [6.189, 6.176, 12.767], [5.459, 10.45, 16.332], [6.159, 8.121, 17.223], [4.212, 5.178, 19.038], [8.449, 0.749, 13.729], [9.318, 9.81, 14.407], [9.93, 8.276, 10.95]]}, "structure_after_r2SCAN": {"cell_angstrom": [10.5, 10.5, 30.0], "elements": "Si Si O O O Si O Si Si O O Si O O Si O O O O O O Si O O Si Si Si Si O O O Si O O O O Si O Si O O O O O Si O O O Si O O Si O Si O O Si O O O Si O Si O O O O O Si O Si O Hf O Hf O O O O O O O O O Hf Hf Hf Hf O O O O O O O Hf Hf Hf O O O O O Hf Hf O O O O Hf O Hf O O O Hf O Hf Hf O Hf O O Hf O O O O Hf Hf Hf O Hf O O O O O Hf O Hf O O O O O O O Ti Ti Tc O Ti O Tc Ti O O O Ti O O O O O O O O O Ti O", "tags": "110100111011100001001011010000100110001000000011011111000101111100111011111111111121212121222112112221222221222212122122121212212121112121111222111111111111111111111111111", "positions_angstrom": [[0.146, 7.186, 17.769], [5.737, 7.594, 9.809], [6.332, 1.3, 5.279], [2.188, 5.028, 12.443], [5.314, 8.679, 8.486], [4.929, 1.329, 6.132], [3.565, 2.578, 12.638], [8.802, 4.28, 10.487], [5.953, 9.471, 16.134], [9.841, 3.925, 7.006], [0.208, 7.596, 19.35], [4.706, 1.44, 12.875], [1.229, 3.048, 11.395], [1.359, 10.039, 5.525], [8.41, 9.022, 7.473], [3.289, 8.158, 5.706], [5.456, 6.79, 6.502], [2.28, 3.865, 17.199], [3.045, 9.826, 7.718], [9.927, 9.384, 7.044], [4.599, 6.383, 10.076], [8.284, 3.799, 7.468], [0.329, 0.641, 10.692], [5.335, 4.027, 11.19], [10.483, 0.13, 6.171], [0.525, 10.073, 17.148], [7.74, 1.018, 6.053], [6.879, 6.454, 7.197], [4.402, 2.863, 6.213], [0.426, 1.409, 7.041], [9.144, 2.654, 10.992], [3.821, 6.833, 6.485], [3.861, 0.31, 5.442], [1.144, 5.903, 17.654], [7.013, 2.029, 16.494], [8.003, 7.577, 6.868], [0.567, 2.962, 7.432], [3.082, 6.84, 7.963], [0.238, 2.204, 10.458], [7.867, 2.301, 7.04], [8.279, 9.181, 9.065], [9.19, 0.723, 5.3], [6.716, 6.516, 8.816], [3.444, 5.372, 5.858], [4.472, 10.071, 8.492], [1.948, 3.514, 6.858], [5.34, 1.667, 14.346], [3.99, 0.104, 9.961], [2.856, 9.693, 6.088], [7.113, 7.847, 10.839], [7.745, 5.006, 11.418], [3.47, 5.791, 9.13], [4.873, 8.499, 11.07], [5.499, 1.753, 15.943], [8.104, 3.951, 9.059], [0.556, 2.949, 9.05], [3.469, 4.04, 6.808], [0.523, 8.456, 16.831], [7.447, 10.14, 6.835], [4.029, 10.516, 12.624], [3.172, 4.019, 13.27], [2.233, 9.124, 11.448], [1.313, 4.663, 11.102], [10.23, 5.029, 10.774], [3.98, 4.497, 8.313], [5.157, 0.792, 7.666], [2.124, 5.331, 9.909], [8.064, 10.361, 11.308], [3.799, 9.631, 11.262], [7.414, 4.981, 6.772], [8.304, 8.869, 10.616], [9.109, 6.727, 17.52], [0.232, 9.45, 20.55], [8.413, 5.704, 20.682], [5.35, 9.415, 19.443], [5.438, 8.303, 21.277], [1.883, 0.313, 16.747], [3.849, 0.46, 19.03], [5.522, 0.461, 20.906], [6.852, 2.866, 19.615], [3.705, 2.982, 19.267], [8.867, 2.958, 21.153], [1.89, 9.903, 24.909], [9.094, 2.281, 18.419], [1.887, 3.219, 23.384], [1.989, 4.354, 19.284], [5.387, 8.468, 23.39], [8.494, 4.024, 19.347], [3.638, 7.065, 22.904], [5.06, 3.091, 21.329], [8.889, 9.9, 24.914], [7.137, 9.587, 23.097], [1.887, 1.843, 24.856], [4.411, 2.672, 16.645], [1.831, 5.771, 20.832], [3.64, 0.554, 24.481], [2.972, 1.674, 17.686], [7.409, 1.295, 20.759], [1.888, 7.094, 24.859], [0.138, 9.587, 23.094], [0.141, 7.066, 22.903], [0.067, 10.007, 13.497], [0.138, 4.337, 23.091], [5.388, 3.22, 23.384], [7.139, 0.553, 24.482], [1.886, 4.652, 24.91], [7.136, 7.067, 22.903], [7.224, 10.744, 18.857], [3.637, 1.816, 22.9], [7.138, 5.803, 24.483], [0.14, 1.815, 22.898], [8.888, 3.219, 23.384], [9.161, 8.178, 21.306], [5.389, 4.648, 24.913], [6.852, 5.111, 18.443], [3.638, 5.803, 24.485], [7.139, 1.815, 22.899], [7.163, 6.876, 17.565], [0.139, 5.803, 24.482], [8.888, 7.09, 24.857], [0.274, 1.995, 20.55], [3.638, 4.337, 23.096], [5.566, 5.807, 20.932], [8.888, 8.469, 23.388], [1.358, 2.304, 18.852], [3.641, 9.59, 23.092], [8.888, 1.839, 24.852], [1.939, 3.079, 21.223], [1.889, 8.47, 23.387], [3.636, 1.564, 20.805], [0.139, 0.554, 24.48], [1.6, 0.499, 20.919], [3.528, 6.991, 20.72], [7.525, 9.923, 16.125], [5.387, 9.897, 24.918], [1.775, 8.276, 21.313], [8.889, 4.65, 24.911], [4.602, 4.706, 13.607], [5.28, 4.226, 19.678], [0.103, 10.21, 18.699], [-0.101, 6.367, 20.948], [5.389, 1.837, 24.851], [7.139, 4.337, 23.094], [5.385, 7.088, 24.859], [9.782, 10.769, 16.3], [-0.048, 4.5, 19.736], [-0.149, 4.461, 15.698], [1.84, 6.309, 15.223], [0.54, 9.638, 11.754], [7.772, 1.417, 12.062], [6.168, 4.699, 12.465], [7.052, 3.514, 13.318], [6.989, 6.956, 20.958], [3.767, 8.291, 19.323], [1.478, 4.811, 15.884], [8.17, 0.98, 17.455], [2.314, 3.729, 14.648], [5.581, 8.814, 14.703], [8.334, 8.552, 13.913], [6.806, 7.609, 14.13], [6.001, 1.536, 11.874], [7.017, 7.887, 19.385], [6.98, 6.633, 15.597], [9.295, 0.453, 20.872], [6.208, 6.461, 12.803], [5.03, 10.757, 16.468], [5.752, 8.465, 17.389], [3.719, 5.503, 19.248], [8.255, 1.006, 13.739], [9.062, 10.097, 14.549], [9.795, 8.458, 11.15]]}, "run_times": ["melt and quench of 2 cells with the learned potential PET-MAD, 64 runs (171 atoms): 2,274 to 5,690 s each on 4 vCPUs (AMD EPYC, Intel Xeon).", "r²SCAN relaxation, 128 runs (171 atoms): 137 to 883 s each on 16 vCPUs (AMD EPYC, Intel Xeon).", "HSE06 single point, 3 runs (171 atoms): 1,009 to 1,162 s each on 16 vCPUs (AMD EPYC)."]}